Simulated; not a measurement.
{"formula": "Ba2CuO3", "space_group": "Immm", "property": "a calculation that gave no result", "of": {"calculation": "a search for hops corrected in HSE06", "settings": {"ion": "Ba", "by": "interstitial", "directions": 1}}, "method": {"name": "a search for hops corrected in HSE06, for the crystal as relaxed in r²SCAN", "program": "dft"}, "notes": ["The remaining notes are on the crystal's structure and ground state.", "r²SCAN can choose the wrong magnetic order, or give one to a crystal that really has none."], "caution": "The crystal's structure or ground state is in some doubt; see the notes after the results.", "structure": {"cell": {"a": 3.802, "b": 4.105, "c": 13.091}, "sites": [["Ba", "4i", 0, 0, 0.3544], ["Cu", "2a", 0, 0, 0], ["O", "2d", 0.5, 0, 0.5], ["O", "4i", 0, 0, 0.1469]], "relaxed_in": "r²SCAN", "starting_structure": "a calculated one from the Materials Project"}, "ground_state": {"method": "r²SCAN", "program": "dft", "energy_above_hull_meV_per_atom": 0, "magnetic_order": "antiferromagnetic"}, "notes_on_the_results": {"notes": ["No barrier is given for interstitial Ba, since HSE06's saddle wasn't reached in 10 steps. The search ran in the learned potential PET-OMat, in a supercell of 96 atoms that repeats every 11.2 Å, with the crystal's lattice held. The interstitial is made by adding Ba²⁺, against a uniform background charge. The lattice is r²SCAN's, and HSE06's own could give another barrier. r²SCAN by the DFT code ran first, and put the saddle that seems to limit the path at 1.24 eV, with no correction for the cell's size. That isn't HSE06's value. As the potential relaxes it in this supercell, without DFT, the interstitial can rest in several forms. The lowest turned up only along one of the paths, and is at (0.33, 0.50, 0.50), with 4 O at 2.39 to 2.47 Å and 2 Cu at 3.08 to 3.38 Å (1 atom of Cu has moved 2.9 Å). Form A, which is 0.91 eV higher, is at (0.16, 0.50, 0.50), with 4 O at 2.53 to 2.56 Å and 2 Cu at 2.58 to 2.73 Å (1 atom of Cu has moved 1.3 Å). Form B, which is 2.12 eV higher, is at (0.50, 0.00, 0.24), with 4 O at 2.41 to 2.50 Å and 4 Ba at 2.98 to 3.01 Å. In HSE06, the form that turned up along a path is the lowest, and form A is 1.16 eV higher. Energies are counted from the interstitial's lowest form, and the potential's values, in the same supercell, are in brackets. Those, and the lengths of the hops, come from structures that the potential relaxed and DFT didn't. The interstitial's hops calculated in HSE06 are one from form A to form A, of 2.56 Å along a, with its saddle at 1.18 eV (1.60); one from form A to form A, of 1.24 Å along a, at 1.82 eV (1.05). DFT's steps broke off before they had settled the saddle at 1.82 eV, so that energy is only the last step's, and is no result. The potential's own energies, on structures that it relaxed and DFT didn't, give 1.60 eV in this supercell. Taken as they stand, DFT's give a path along a at 1.82 eV. That figure comes from a run that broke down, so it is no result. In the supercell the potential has 1.60 eV for the saddle that limits its own easiest path, and on the same structures, with no atom moved, a second potential, MACE-MPA-0, has 1.66 eV.", "The remaining notes are on the crystal's structure and ground state.", "Without a U, the gap in r²SCAN of a compound with moments on an open d shell can be several times too narrow."]}, "run_times": {"this_calculation": ["PBEsol+U single point, 2 runs (12 atoms, 20 k-points, spin-polarised): 6 to 9 s each on 4 vCPUs (AMD EPYC).", "PBEsol+U search for the lowest filling of the orbitals (12 atoms, 20 k-points, spin-polarised, light settings): 4 s on 4 vCPUs (AMD EPYC).", "HSE06 single point, 2 runs (12 atoms, 36 k-points, spin-polarised): 2.3 to 3.0 min each on 16 vCPUs (AMD EPYC).", "HSE06 single point, 28 runs (97 atoms, 1 k-point, spin-polarised, charged cell): 15 to 79 min each on 32 vCPUs, summing to 10 h.", "r²SCAN single point (12 atoms, 36 k-points, spin-polarised): 10 s on 4 vCPUs (AMD EPYC).", "r²SCAN single point, 16 runs (97 atoms, 1 k-point, spin-polarised, charged cell): 33 to 84 s each on 16 vCPUs (AMD EPYC), summing to 15 min.", "The learned potential PET-OMat, relaxations and nudged elastic bands for an interstitial's hops (97 atoms, at least 16 paths, minima and saddles relaxed again with 289 atoms): 2.0 h on 16 vCPUs (AMD EPYC).", "The learned potential PET-OMat, finite-difference Hessian to precondition DFT's steps, 4 runs (97 atoms): 55 s to 1.8 min each on 4 vCPUs (AMD EPYC), summing to 6.0 min.", "HSE06 single point, with its SCF unconverged (97 atoms, 1 k-point, spin-polarised, charged cell): 9.4 min on 32 vCPUs (AMD EPYC).", "Together these used 376 vCPU-hours."]}}